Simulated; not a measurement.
{"formula": "ScRhAs", "space_group": "Pnma", "property": "orbital make-up of the electronic states", "method": {"name": "r²SCAN, with Löwdin's projections of the states", "program": "our DFT code", "known_error": "In our tests on 61 crystals, our DFT code and VASP agreed within 0.05 eV on a centre and 1 point on a share nine times in ten, but another choice of orbitals often changes a share by 10 to 60% of itself, and typically moves a centre by 0.1 eV, or by 0.3 for an early metal's d and 0.7 for a metal's p."}, "notes": ["Our DFT code projects the states on free atoms' orbitals, made orthogonal by Löwdin's method, and our own script averages over energy, so counts and shares are approximate.", "A shell's centre is the mean energy of the middle 80% of its filled states, over all its element's atoms, and its marks are the means around their 10% and 90% points. Its count includes its share of the bonds, so a formally empty shell has one too.", "Energies are from the Fermi level, and states are counted down to −12 eV, or −17 for Sc 3d, As 4s and As 4p. A shell may have gaps between its marks, so its centre is a mean and needn't be a level. Weight in a distant band can pull a mark far out, and the centre too.", "Densities of states are of both spins, and are converged to about 5%, except beside narrow peaks and in dips. Those at the Fermi level are averaged over about 0.1 eV, so beside a steep edge they take in its tail.", "The rest of the states lies in shells that aren't named, such as most elements' outer s, or in no orbital, as between the atoms. Most metals' empty p shells aren't projected on, so their neighbours' counts and shares take in part of that weight.", "The d shell of Sc is wide enough to take in part of the neighbours' states, so its weight in the filled states and at the Fermi level can be too high."], "values": {"filled_shells": {"Sc 3d": {"electrons_per_atom": 1.9, "centre_eV": -2.4, "lower_mark_eV": -7.1, "upper_mark_eV": -0.3}, "Rh 4d": {"electrons_per_atom": 8.3, "centre_eV": -2.86, "lower_mark_eV": -5.1, "upper_mark_eV": -1.1}, "As 4s": {"electrons_per_atom": 1.5, "centre_eV": -12.2, "lower_mark_eV": -12.7, "upper_mark_eV": -9.0}, "As 4p": {"electrons_per_atom": 3.8, "centre_eV": -4.41, "lower_mark_eV": -6.1, "upper_mark_eV": -1.2}}, "states_at_the_fermi_level_per_eV_per_atom": 0.73, "mean_states_per_eV_per_atom_in_ranges_from_the_fermi_level": {"−1.5 to 0 eV": 0.58, "−0.3 to 0 eV": 0.61, "0 to 0.3 eV": 0.67, "0 to 1.5 eV": 0.45}, "shares_at_the_fermi_level_percent": {"Rh 4d": 45, "Sc 3d": 32, "As 4p": 19, "As 4s": 1, "the rest": 4}, "states_at_the_fermi_level_per_eV_per_atom_of_its_element": {"Sc 3d": 0.7, "Rh 4d": 0.98, "As 4s": 0.013, "As 4p": 0.41}}, "structure": {"cell": {"a": 6.546, "b": 3.986, "c": 7.535}, "sites": [["Sc", "4c", 0.0292, 0.25, 0.1851], ["Rh", "4c", 0.1522, 0.25, 0.5616], ["As", "4c", 0.2646, 0.25, 0.8795]], "relaxed_in": "r²SCAN", "starting_structure": "a calculated one from the Alexandria database"}, "ground_state": {"method": "r²SCAN", "program": "our DFT code", "energy_above_hull_meV_per_atom": 5, "magnetic_order": "none"}, "notes_on_the_results": {"notes": ["Within 1.5 eV of the Fermi level the density of states, per eV and atom and averaged over about 0.1 eV, is highest (0.92) at the lower end of that range. Within 1.5 eV of the Fermi level it is lowest (0.049) at +0.80 eV.", "The remaining notes are on the crystal's structure and ground state.", "The crystal lies 5 meV per atom above another structure of this formula, one from OQMD in space group P-62m."]}, "run_times": {"this_property": ["Our DFT code, r²SCAN single point with density of states (12 atoms, 270 k-points, 1,530-point k-mesh for the density of states): 33 s on 16 vCPUs (AMD EPYC)."]}}